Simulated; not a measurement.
{"formula": "BaBeS2", "space_group": "Ama2", "property": "relaxed structure and formation energy", "method": {"name": "r²SCAN", "program": "dft", "known_error": "On compounds other than oxides and halides in our tests, it missed measured formation enthalpies by 0.06 eV per atom and volumes by 1.6% on average. Its competing phases and elements may have used any of our builds. Put on one zero, their energies agreed within 0.13 meV per atom in nine of ten, but about one magnetic run in fifty ended in another state."}, "notes": ["A learned potential took the relaxation's first steps, and DFT finished it. No distortion of lower symmetry was looked for, except any that an order of spins or orbitals brings, so the crystal may be unstable against one.", "The hull is built from a list of measured and predicted phases of these elements, in the same method. Most of those were relaxed by a learned potential and then loosely by DFT, which in a few left the potential's cell as it was.", "A label such as S1 counts that element's sites, in the structure's order.", "The formation energy is relative to bcc Ba, hcp Be and orthorhombic S₈.", "Our list of phases has no other structure of this formula, so none was compared.", "The gap in r²SCAN is typically 20 to 30% too narrow, by our tests."], "structure": {"cell": {"a": 5.321, "b": 11.448, "c": 6.42}, "sites": [["Ba", "4b", 0.25, 0.1932, 0], ["Be", "4a", 0, 0, 0.3698], ["S", "4b", 0.25, 0.1133, 0.5291], ["S", "4b", 0.25, 0.4087, 0.6698]], "relaxed_in": "r²SCAN", "before_relaxation": {"source": "a calculated one from the Alexandria database", "space_group": "Ama2", "cell": {"a": 5.341, "b": 11.47, "c": 6.491}, "sites": [["Ba", "4b", 0.25, 0.1912, 0], ["Be", "4a", 0, 0, 0.3729], ["S", "4b", 0.25, 0.1133, 0.5306], ["S", "4b", 0.25, 0.4084, 0.6747]]}}, "values": {"formation_energy_eV_per_atom": -1.745, "energy_above_hull_meV_per_atom": 80, "cohesive_energy_eV_per_atom": 4.68, "band_gap_eV": 3.21, "gap_is_direct": false, "least_direct_gap_eV": 3.35, "density_g_per_cm3": 3.57, "volume_Å3_per_atom": 24.44, "magnetic_order": "none", "dimensions_of_bonding": 3, "is_polar": true, "nearest_neighbours_Å": {"Be–S": 2.12, "Ba–S": 3.1}, "neighbours": {"Ba": "8 S at 3.10 to 3.52 Å and 2 Be at 3.51 Å", "Be": "4 S at 2.12 Å [BeS₄ tetrahedron, angles 102 to 122°]", "S1": "2 Be at 2.12 Å (78° apart) and 4 Ba (1 at 3.16, 2 at 3.47 and 1 at 3.52 Å)", "S2": "2 Be at 2.12 Å (78° apart) and 4 Ba (2 at 3.10, 1 at 3.25 and 1 at 3.43 Å)"}, "shortest_distances_of_other_pairs_Å": {"Be–Be": 2.66}, "lowest_mixture_of_other_formulas": [{"formula": "BaS", "space_group": "Fm-3m", "share_of_atoms": 0.5, "formation_energy_eV_per_atom": -2.428, "structure_is_from": "the Materials Project"}, {"formula": "BeS", "space_group": "F-43m", "share_of_atoms": 0.5, "formation_energy_eV_per_atom": -1.222, "structure_is_from": "the Materials Project"}], "energy_above_that_mixture_meV_per_atom": 80}, "notes_on_the_results": {"notes": ["Through its 8 S, Ba shares faces with 4 Ba and 2 Be, edges with 4 Ba and 2 Be, and corners with 4 Ba and 6 Be. Through its 4 S, Be shares faces with 2 Ba, edges with 2 Ba and 2 Be, and corners with 6 Ba.", "No moments survive from a start with parallel spins.", "The band gap is indirect, from Γ to a point near k = (0.37, 0, 0.04). The least direct gap lies at a point near k = (0.33, 0, 0). Here k is in the reciprocal axes of the conventional cell."]}, "run_times": {"relaxation_and_ground_state": ["The learned potential PET-MAD, first guess at the structure, which DFT may not use (8 atoms): 18 s on 4 vCPUs (AMD EPYC).", "r²SCAN single point, 2 runs (8 atoms): 19 s (48 k-points, spin-polarised) and 19 s (192 k-points) on 4 vCPUs (Intel Xeon).", "r²SCAN relaxation (8 atoms, 48 k-points, 4 steps): 11 s on 4 vCPUs (Intel Xeon).", "r²SCAN single point with band energies, 3 runs (8 atoms, 48 k-points): from 13 s (bands at 16 k-points) to 16 s (bands at 30 k-points) on 4 vCPUs (Intel Xeon), summing to 45 s.", "Together these used 7.5 vCPU-minutes."]}}